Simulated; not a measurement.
{"material": "amorphous AlGaO₃ on monolayer WS₂", "family": "amorphous insulators on monolayer channels", "design": {"channel": "WS2", "host": "Al", "guest": "Ga", "share": 0.5, "nitrogen": 0}, "what": "one cell of amorphous AlGaO₃", "formula": "Al25Ga25O75", "method": "Quenched from the melt with the learned potential PET-MAD, which also gave the vibrations, and relaxed with its cell in r²SCAN (our DFT code). The gap with vibrations is from one snapshot, so its difference from the gap at rest is noisy. A gap is at Γ. It passes over one filled level for every 20 anions, and up to as many empty ones that are spread over fewer than ten atoms. The optical permittivity is from r²SCAN in VASP.", "check_against_measurements": {"summary": "This method failed its check, against 20 barriers for holes by photoemission on MoS₂ and WS₂ of one or more layers. A change of insulator was 1.31 eV off (root mean square), where 0.5 was allowed and predicting no change gives 1.28. The values were 1.0 eV off, and the worst, one each of TiO₂ and ZnO, 2.5 eV. Three changes of channel on silica were 0.95 eV off, against 0.57. Six conduction edges by internal photoemission were from 0.4 eV too low to 1.4 eV too high. These figures are from before hydrogen was tethered to the anions in the melt. The channel's gap, which the barrier for electrons subtracts, is unchecked, as are the density, the permittivity and the bonds.", "properties": {}}, "caveats": ["By our own rule, a cell is partly crystallised if its cations' strongest Bragg peak is over half a perfect crystal's. Glassy ones have 0.15 to 0.4 of it, and some lie between.", "The hybrid's gaps of these glasses can miss those of real films by about 2 eV either way. Silica's is 9.9 eV against a measured 8.9 (Afanas'ev and Stesmans, 2000)."], "quench_ps": 13.8, "partly_crystallised": false, "density_g_cm3": 3.943, "optical_permittivity_zz": 2.984, "gap_ev": {"r2scan": 3.376, "hse06": 4.514, "dielectric_dependent_pbe0": 6.115, "dielectric_dependent_pbe0_with_vibrations": 5.763}, "cations": {"Al": {"anions_around": 4.52, "median_bond_angstrom": 1.808}, "Ga": {"anions_around": 4.52, "median_bond_angstrom": 1.894}}, "largest_force_left_ev_angstrom": 0.012, "structure_from_learned_potential": {"lattice_angstrom": [[11.579, 0.0, 0.0], [0.0, 11.579, 0.0], [0.0, 0.0, 11.579]], "sites_fractional": [["Ga", 0.1261, 0.1367, 0.9329], ["O", 0.5521, 0.6299, 0.2815], ["O", 0.8143, 0.2231, 0.8313], ["O", 0.0177, 0.6834, 0.2962], ["O", 0.5184, 0.9807, 0.582], ["O", 0.3417, 0.1106, 0.629], ["O", 0.123, 0.9737, 0.92], ["Ga", 0.2747, 0.1932, 0.7433], ["O", 0.2621, 0.5649, 0.7539], ["O", 0.4972, 0.8427, 0.3203], ["O", 0.8911, 0.463, 0.9891], ["O", 0.3315, 0.3403, 0.7379], ["O", 0.0571, 0.9482, 0.2794], ["O", 0.3456, 0.3965, 0.9855], ["Al", 0.4966, 0.1222, 0.6354], ["O", 0.5154, 0.2565, 0.552], ["Ga", 0.4634, 0.9081, 0.0068], ["Al", 0.0443, 0.1591, 0.6454], ["Ga", 0.496, 0.8391, 0.653], ["Ga", 0.933, 0.7331, 0.4319], ["O", 0.9542, 0.857, 0.0672], ["Ga", 0.7796, 0.0936, 0.5007], ["Ga", 0.0308, 0.877, 0.6827], ["Al", 0.6476, 0.2292, 0.8556], ["Ga", 0.3859, 0.3659, 0.5827], ["Ga", 0.5072, 0.4459, 0.9815], ["Al", 0.2736, 0.7207, 0.0904], ["O", 0.647, 0.4187, 0.3639], ["O", 0.992, 0.0285, 0.7052], ["Al", 0.6275, 0.5043, 0.2389], ["Al", 0.5844, 0.2823, 0.4138], ["Al", 0.8946, 0.7042, 0.8454], ["O", 0.8009, 0.6874, 0.5107], ["O", 0.8033, 0.4322, 0.568], ["Ga", 0.8029, 0.8166, 0.1085], ["Ga", 0.4776, 0.6969, 0.4125], ["Al", 0.2952, 0.4475, 0.846], ["O", 0.6485, 0.5155, 0.9406], ["O", 0.2902, 0.0394, 0.1769], ["O", 0.6857, 0.0004, 0.3927], ["Ga", 0.6671, 0.9697, 0.799], ["O", 0.6109, 0.9359, 0.9486], ["Al", 0.234, 0.883, 0.8735], ["O", 0.6598, 0.7666, 0.121], ["Ga", 0.8491, 0.1981, 0.0035], ["O", 0.3713, 0.9331, 0.8885], ["Al", 0.7722, 0.5573, 0.0153], ["O", 0.2775, 0.2849, 0.5031], ["O", 0.8126, 0.9953, 0.8606], ["O", 0.1155, 0.1179, 0.5228], ["Ga", 0.8286, 0.3366, 0.7018], ["Al", 0.1805, 0.4435, 0.0927], ["O", 0.5227, 0.0086, 0.1307], ["Al", 0.4234, 0.3454, 0.2123], ["Al", 0.388, 0.2461, 0.9721], ["O", 0.1665, 0.4743, 0.3709], ["O", 0.1525, 0.4477, 0.9339], ["O", 0.3282, 0.6854, 0.3791], ["O", 0.4161, 0.515, 0.5743], ["Ga", 0.0543, 0.9898, 0.4363], ["O", 0.3881, 0.748, 0.7054], ["O", 0.4202, 0.7763, 0.0968], ["Al", 0.8554, 0.0923, 0.7461], ["Ga", 0.6173, 0.4976, 0.7831], ["O", 0.0467, 0.4759, 0.1669], ["O", 0.2242, 0.967, 0.4243], ["O", 0.6407, 0.8333, 0.7258], ["O", 0.9665, 0.1019, 0.9641], ["Al", 0.9629, 0.9482, 0.9336], ["Al", 0.5372, 0.7612, 0.1993], ["O", 0.9021, 0.21, 0.6301], ["O", 0.2303, 0.7434, 0.9455], ["O", 0.6911, 0.1611, 0.9956], ["O", 0.7605, 0.5149, 0.1614], ["O", 0.5149, 0.2406, 0.2864], ["Ga", 0.4398, 0.0971, 0.2338], ["O", 0.997, 0.5877, 0.4897], ["O", 0.1706, 0.8248, 0.7405], ["Al", 0.902, 0.4195, 0.156], ["O", 0.8203, 0.645, 0.7266], ["Ga", 0.7963, 0.3821, 0.4194], ["O", 0.7696, 0.9861, 0.1522], ["O", 0.2638, 0.5766, 0.1431], ["Ga", 0.8941, 0.5587, 0.6065], ["O", 0.8667, 0.2775, 0.132], ["O", 0.8633, 0.8273, 0.2803], ["O", 0.9076, 0.4305, 0.3219], ["Ga", 0.6961, 0.7139, 0.6265], ["O", 0.3912, 0.2159, 0.1197], ["Ga", 0.2199, 0.9336, 0.2692], ["O", 0.2983, 0.1565, 0.8951], ["O", 0.588, 0.6094, 0.684], ["Al", 0.8078, 0.9694, 0.3013], ["O", 0.1444, 0.2262, 0.0589], ["O", 0.9523, 0.8382, 0.8182], ["Al", 0.6575, 0.0304, 0.0612], ["O", 0.8202, 0.695, 0.9764], ["O", 0.0268, 0.628, 0.8433], ["O", 0.9471, 0.4388, 0.7353], ["O", 0.2564, 0.3545, 0.1961], ["O", 0.5248, 0.2919, 0.925], ["O", 0.2227, 0.1923, 0.3258], ["O", 0.6713, 0.354, 0.754], ["O", 0.5772, 0.1164, 0.77], ["Al", 0.4169, 0.6004, 0.6994], ["Al", 0.2334, 0.1908, 0.1722], ["O", 0.4235, 0.0678, 0.3915], ["Ga", 0.0053, 0.4728, 0.879], ["Al", 0.2443, 0.3421, 0.3638], ["O", 0.5225, 0.4409, 0.1417], ["Al", 0.0223, 0.8161, 0.2085], ["O", 0.7516, 0.0429, 0.6455], ["O", 0.3857, 0.4237, 0.3421], ["O", 0.0052, 0.8546, 0.5251], ["Ga", 0.5358, 0.9548, 0.4235], ["O", 0.1819, 0.8061, 0.1755], ["O", 0.8981, 0.0436, 0.4056], ["Ga", 0.1726, 0.6774, 0.8081], ["Ga", 0.2928, 0.5556, 0.3075], ["Al", 0.0295, 0.5307, 0.3346], ["O", 0.4543, 0.5118, 0.833], ["O", 0.7294, 0.234, 0.4423], ["Al", 0.2705, 0.1175, 0.4654], ["O", 0.1184, 0.2044, 0.7704], ["O", 0.5645, 0.7656, 0.5222]]}, "structure_after_r2scan": {"lattice_angstrom": [[11.7, 0.032, 0.071], [0.032, 11.866, 0.146], [0.071, 0.146, 10.975]], "sites_fractional": [["Ga", 0.1342, 0.1363, 0.9252], ["O", 0.5509, 0.6269, 0.3], ["O", 0.8145, 0.2233, 0.8313], ["O", 0.0144, 0.6809, 0.2773], ["O", 0.5153, 0.9832, 0.5992], ["O", 0.3327, 0.1171, 0.6195], ["O", 0.1265, 0.975, 0.9144], ["Ga", 0.2625, 0.2297, 0.7091], ["O", 0.2684, 0.5707, 0.747], ["O", 0.4872, 0.8585, 0.3027], ["O", 0.8903, 0.4711, 0.9887], ["O", 0.3494, 0.3558, 0.7353], ["O", 0.0662, 0.9406, 0.2685], ["O", 0.341, 0.3962, 0.99], ["Al", 0.485, 0.1253, 0.6396], ["O", 0.5031, 0.2635, 0.5533], ["Ga", 0.465, 0.9085, 0.0036], ["Al", 0.0425, 0.1567, 0.6333], ["Ga", 0.4968, 0.8432, 0.6718], ["Ga", 0.9243, 0.7335, 0.421], ["O", 0.9557, 0.8558, 0.064], ["Ga", 0.7785, 0.0923, 0.4968], ["Ga", 0.0308, 0.8809, 0.6765], ["Al", 0.6455, 0.2328, 0.8587], ["Ga", 0.387, 0.3882, 0.5625], ["Ga", 0.5055, 0.4442, 0.9881], ["Al", 0.2849, 0.7148, 0.0859], ["O", 0.6412, 0.4141, 0.3726], ["O", 0.9931, 0.0297, 0.704], ["Al", 0.6215, 0.5054, 0.2466], ["Al", 0.5854, 0.278, 0.4167], ["Al", 0.9011, 0.7064, 0.8461], ["O", 0.7922, 0.6845, 0.5034], ["O", 0.8001, 0.4345, 0.5675], ["Ga", 0.8037, 0.8108, 0.1131], ["Ga", 0.4665, 0.6606, 0.4446], ["Al", 0.2967, 0.453, 0.8437], ["O", 0.6473, 0.5173, 0.9479], ["O", 0.2911, 0.0386, 0.1828], ["O", 0.6823, 0.9938, 0.4011], ["Ga", 0.675, 0.9741, 0.7873], ["O", 0.6111, 0.9338, 0.9397], ["Al", 0.2367, 0.8854, 0.8653], ["O", 0.6633, 0.7556, 0.1314], ["Ga", 0.8521, 0.1932, 0.0068], ["O", 0.3718, 0.9375, 0.8805], ["Al", 0.7704, 0.5611, 0.0202], ["O", 0.2453, 0.3191, 0.5419], ["O", 0.8146, 0.9964, 0.8715], ["O", 0.1147, 0.1065, 0.5095], ["Ga", 0.8339, 0.3357, 0.7017], ["Al", 0.1877, 0.4412, 0.0908], ["O", 0.5202, 0.0173, 0.1174], ["Al", 0.4171, 0.3371, 0.2241], ["Al", 0.3832, 0.2495, 0.9649], ["O", 0.1603, 0.4759, 0.3756], ["O", 0.1538, 0.4477, 0.9268], ["O", 0.3306, 0.6803, 0.3698], ["O", 0.4261, 0.5408, 0.5627], ["Ga", 0.0494, 0.984, 0.4271], ["O", 0.3924, 0.7495, 0.7264], ["O", 0.4277, 0.7695, 0.0891], ["Al", 0.8615, 0.0958, 0.7536], ["Ga", 0.6237, 0.4988, 0.7833], ["O", 0.0506, 0.4728, 0.1619], ["O", 0.2244, 0.9472, 0.4307], ["O", 0.6487, 0.8332, 0.7259], ["O", 0.9712, 0.1043, 0.9562], ["Al", 0.9657, 0.9522, 0.9309], ["Al", 0.536, 0.7558, 0.2087], ["O", 0.9028, 0.2102, 0.6218], ["O", 0.2327, 0.7458, 0.9389], ["O", 0.6932, 0.1623, 0.0027], ["O", 0.7556, 0.5102, 0.1701], ["O", 0.5139, 0.2347, 0.2898], ["Ga", 0.4423, 0.0915, 0.2358], ["O", 0.9908, 0.5936, 0.4841], ["O", 0.1724, 0.8294, 0.7273], ["Al", 0.9066, 0.4169, 0.1524], ["O", 0.8197, 0.6428, 0.7324], ["Ga", 0.793, 0.3783, 0.4165], ["O", 0.7666, 0.975, 0.1482], ["O", 0.2675, 0.5719, 0.1382], ["Ga", 0.8898, 0.5573, 0.6065], ["O", 0.8721, 0.2781, 0.1334], ["O", 0.8591, 0.8252, 0.2892], ["O", 0.9102, 0.4286, 0.3228], ["Ga", 0.6977, 0.7171, 0.6284], ["O", 0.3856, 0.2158, 0.1223], ["Ga", 0.2307, 0.9196, 0.2684], ["O", 0.2956, 0.1723, 0.8739], ["O", 0.5898, 0.6138, 0.6844], ["Al", 0.801, 0.9617, 0.3041], ["O", 0.1466, 0.2176, 0.0624], ["O", 0.9514, 0.8398, 0.8159], ["Al", 0.659, 0.0266, 0.0529], ["O", 0.8262, 0.6942, 0.9841], ["O", 0.0323, 0.6316, 0.8333], ["O", 0.9482, 0.44, 0.7307], ["O", 0.2533, 0.3527, 0.2071], ["O", 0.524, 0.2956, 0.9315], ["O", 0.2452, 0.1927, 0.3447], ["O", 0.6762, 0.3586, 0.7588], ["O", 0.5788, 0.1257, 0.7692], ["Al", 0.4236, 0.6085, 0.7093], ["Al", 0.237, 0.186, 0.1798], ["O", 0.425, 0.0563, 0.4006], ["Ga", 0.0085, 0.4797, 0.8759], ["Al", 0.2313, 0.34, 0.3819], ["O", 0.5115, 0.4421, 0.156], ["Al", 0.0369, 0.8125, 0.1954], ["O", 0.7592, 0.0422, 0.6518], ["O", 0.3776, 0.4123, 0.3674], ["O", 0.9962, 0.8521, 0.5174], ["Ga", 0.5337, 0.9354, 0.4317], ["O", 0.1934, 0.7997, 0.1715], ["O", 0.8954, 0.0419, 0.3962], ["Ga", 0.1779, 0.6831, 0.7965], ["Ga", 0.2868, 0.5508, 0.3108], ["Al", 0.027, 0.5328, 0.3279], ["O", 0.4566, 0.5157, 0.8385], ["O", 0.7282, 0.2319, 0.4436], ["Al", 0.277, 0.0849, 0.4658], ["O", 0.1124, 0.2124, 0.7578], ["O", 0.546, 0.7747, 0.5209]]}, "run_times": ["r²SCAN and HSE06 on the channel in our DFT code, 2 runs (3 to 12 atoms): 22 to 28 s each on 16 vCPUs (AMD EPYC, Intel Xeon).", "melt, quench and vibrations of the glass with PET-MAD, 6 runs (125 atoms): 2,563 to 3,198 s each on 4 vCPUs (AMD EPYC).", "r²SCAN relaxation of the glass in our DFT code, 6 runs (125 atoms): 83 to 258 s each on 16 vCPUs (AMD EPYC).", "levels of the glass in our DFT code, once with HSE06 and twice with dielectric-dependent PBE0, 6 runs (125 atoms): 264 to 330 s each on 16 vCPUs (AMD EPYC).", "melt and quench of the film with PET-MAD, 16 runs (147 atoms): 2,239 to 4,071 s each on 4 vCPUs (AMD EPYC).", "relaxation of the sheet on the film with PET-MAD and D3, 16 runs (183 atoms): 421 to 1,337 s each on 4 vCPUs (AMD EPYC).", "r²SCAN+rVV10 relaxation of the stack in our DFT code, 16 runs (183 atoms): 69 to 133 s each on 16 vCPUs (AMD EPYC, Intel Xeon)."]}